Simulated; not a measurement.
{"formula": "C8H8I2", "space_group": "P2_1/c", "property": "effective masses", "method": {"name": "r²SCAN+rVV10 without spin–orbit coupling or phonons, as the bare bands' conductivity masses, averaged over each edge's carriers at 300 K", "program": "The DFT code and BoltzTraP2 26.3.1"}, "notes": ["A carrier's mass is the harmonic mean over directions.", "The distance to the next band is the least at one k-point, among the states within 0.1 eV of the edge.", "Spin–orbit coupling on its heavy atoms can change the masses markedly.", "Spin–orbit coupling splits a degenerate valence top, and can make the holes' density-of-states mass lighter.", "Coordinates of k are in the reciprocal axes of the conventional cell.", "The remaining notes are on the crystal's structure and ground state.", "In a crystal of molecules, the gap in r²SCAN+rVV10 was typically 35 to 45% narrower than by G₀W₀ in our tests.", "With spin–orbit coupling a gap in r²SCAN+rVV10 is usually too narrow, so it needn't be nearer the real one than the gap without."], "caution": "Some of these results are doubtful; see the notes after them.", "structure": {"cell": {"a": 9.068, "b": 4.53, "c": 11.217, "beta": 100.38}, "sites": [["C", "4e", 0.0164, 0.1934, 0.0977], ["C", "4e", 0.1249, 0.6543, 0.4745], ["C", "4e", 0.1397, 0.0418, 0.0722], ["C", "4e", 0.2551, 0.6761, 0.9498], ["H", "4e", 0.0299, 0.1528, 0.6732], ["H", "4e", 0.2492, 0.0757, 0.1281], ["H", "4e", 0.2248, 0.027, 0.3999], ["H", "4e", 0.34, 0.6361, 0.0299], ["I", "4e", 0.3816, 0.5795, 0.3305]], "relaxed_in": "r²SCAN+rVV10", "starting_structure": "a measured one from the Crystallography Open Database"}, "values": {"electron_mass_mₑ": 0.68, "electron_masses_by_direction_mₑ": {"at 12° from [10−1]": 0.29, "along b": 1.2, "along [101]": 8.2}, "electron_density_of_states_mass_mₑ": 1.3, "effective_density_of_conduction_states_at_300_K_per_cm3": 3.7e+19, "conduction_bottom_at": "Γ", "distance_to_the_next_conduction_band_eV": 0.26, "hole_mass_mₑ": 4.7, "hole_masses_by_direction_mₑ": {"at 17° from [10−1]": 3.2, "along b": 4.0, "at 5° from [101]": 13}, "hole_density_of_states_mass_mₑ": 8.5, "effective_density_of_valence_states_at_300_K_per_cm3": 6.2e+20, "valence_top_at": "zone-boundary point k = (0.5, 0.5, −0.5)", "distance_to_the_next_valence_band_eV": 0.0}, "ground_state": {"method": "r²SCAN+rVV10", "program": "dft", "energy_above_hull_meV_per_atom": 130, "magnetic_order": "none"}, "notes_on_the_results": {"notes": ["Two bands meet at the valence top, to within 5 meV."], "on_the_method": {"known_error": "We have no test on crystals of molecules or on bands as narrow as its holes', whose masses depend strongly on the functional, and whose real carriers often hop as small polarons."}}, "run_times": {"this_property": ["r²SCAN+rVV10 single point with band energies, 7 runs (36 atoms, 24 k-points): from 4 s (bands at 1 k-point) to 47 s (bands at 320 k-points) on 16 vCPUs, summing to 2.9 min.", "BoltzTraP2, band interpolation and Boltzmann transport (36 atoms, 6 bands, 807 irreducible k-points): 26 s on 4 vCPUs (AMD EPYC).", "Together these used 48 vCPU-minutes."]}}